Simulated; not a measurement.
{"formula": "Ba2CrSbO6", "space_group": "Fm-3m", "property": "relaxed structure and formation energy", "method": {"name": "r²SCAN+U (U = 1 eV on Cr)", "program": "dft", "known_error": "On oxides and halides with a U in our tests, it missed measured formation enthalpies by 0.03 eV per atom and volumes by 1% on average. Its competing phases and elements may have used any of our builds. Put on one zero, their energies agreed within 0.13 meV per atom in nine of ten, but about one magnetic run in fifty ended in another state."}, "notes": ["A learned potential took the relaxation's first steps, and DFT finished it. No distortion of lower symmetry was looked for, except any that an order of spins or orbitals brings, so the crystal may be unstable against one.", "The values with spin–orbit coupling rest on a further run, with no atom moved and the spins started along c. All the others leave it out.", "The hull is built from a list of measured and predicted phases of these elements, in the same method. Most of those were relaxed by a learned potential and then loosely by DFT, which in a few left the potential's cell as it was.", "The energies of the metals with a U, and of O₂, F₂ and Cl₂, each have a shift that is fitted to measured formation enthalpies.", "The formation energy is relative to bcc Ba, Cr's fitted energy, rhombohedral Sb and O₂'s fitted energy.", "Our list of phases has no other structure of this formula, so none was compared.", "Its gap is called direct or indirect in the zone of the magnetic cell, which is twice as large as the crystal's primitive cell and folds its bands.", "In our tests on oxides, the gap in r²SCAN with a U missed measured ones by 0.5 eV on average, and was about as often too wide as too narrow.", "r²SCAN+U can choose the wrong magnetic order, or give one to a crystal that really has none."], "values": {"formation_energy_eV_per_atom": -2.571, "energy_above_hull_meV_per_atom": 0, "band_gap_eV": 1.6, "gap_is_direct": true, "least_direct_gap_eV": 1.6, "density_g_per_cm3": 6.89, "volume_Å3_per_atom": 13.12, "magnetic_order": "antiferromagnetic", "kind_of_order_is_decided_in_this_method": true, "net_moment_μB_per_formula_unit": 0.0, "formation_energy_with_spin_orbit_eV_per_atom": -2.567, "band_gap_with_spin_orbit_eV": 1.6, "dimensions_of_bonding": 3, "is_polar": false, "nearest_neighbours_Å": {"Sb–O": 2.0, "Cr–O": 2.04, "Ba–O": 2.85}, "neighbours": {"Ba": "12 O at 2.85 Å [BaO₁₂ cuboctahedron]", "Cr": "6 O at 2.04 Å [CrO₆ octahedron]", "Sb": "6 O at 2.00 Å [SbO₆ octahedron]", "O": "1 Sb at 2.00 Å, 1 Cr at 2.04 Å (Sb–O–Cr 180°) and 4 Ba at 2.85 Å"}, "shortest_distances_of_other_pairs_Å": {"Ba–Cr": 3.49, "Ba–Sb": 3.49}, "lowest_mixture_of_other_formulas": [{"formula": "Ba3Cr2SbO9", "space_group": "P6_3/mmc", "share_of_atoms": 0.562, "formation_energy_eV_per_atom": -2.59, "structure_is_by_analogy": true}, {"formula": "Ba4Sb2O9", "space_group": "P6_3/m", "share_of_atoms": 0.234, "formation_energy_eV_per_atom": -2.574, "structure_is_by_analogy": true}, {"formula": "BaCr4Sb2O12", "space_group": "I4/m", "share_of_atoms": 0.119, "formation_energy_eV_per_atom": -2.302, "structure_is_by_analogy": true}, {"formula": "Ba2Sb2O5", "space_group": "Pnma", "share_of_atoms": 0.084, "formation_energy_eV_per_atom": -2.358, "structure_is_from": "the Materials Project"}], "energy_above_that_mixture_meV_per_atom": -39}, "structure": {"cell": {"a": 8.066}, "sites": [["Ba", "8c", 0.25, 0.25, 0.25], ["Cr", "4a", 0, 0, 0], ["Sb", "4b", 0.5, 0.5, 0.5], ["O", "24e", 0.2523, 0, 0]], "relaxed_in": "r²SCAN+U (U = 1 eV on Cr)", "before_relaxation": {"source": "a calculated one from the Alexandria database", "space_group": "Fm-3m", "cell": {"a": 8.181}, "sites": [["Ba", "8c", 0.25, 0.25, 0.25], ["Cr", "4a", 0, 0, 0], ["Sb", "4b", 0.5, 0.5, 0.5], ["O", "24e", 0.2527, 0, 0]]}}, "notes_on_the_results": {"notes": ["Through its 12 O, Ba shares faces with 6 Ba, 4 Cr and 4 Sb, and corners with 12 Ba. Through its 6 O, Cr shares faces with 8 Ba, and corners with 6 Sb. Through its 6 O, Sb shares faces with 8 Ba, and corners with 6 Cr.", "The relaxed crystal is itself among the listed phases, one built by analogy with a form of Sr₂CrSbO₆.", "Occupations of the d shells' natural orbitals, out of 1 for each spin, with U = 1 eV on Cr: Cr, majority 0.98 × 3, 0.28 × 2 and minority 0.22, 0.21, 0.11 × 3."]}, "run_times": {"relaxation_and_ground_state": ["The learned potential PET-OMat, first guess at the structure, which DFT may not use (10 atoms): 8 s on 4 vCPUs (AMD EPYC).", "r²SCAN+U single point, 6 runs (spin-polarised): from 8 s (10 atoms, 4×4×4 k-mesh, light settings) to 13 s (10 atoms, 432 k-points) on 4 vCPUs (AMD EPYC), summing to 62 s.", "r²SCAN+U single point (20 atoms, 216 k-points, spin-polarised): 14 s on 16 vCPUs (AMD EPYC).", "r²SCAN+U relaxation (10 atoms, 4×4×4 k-mesh, spin-polarised, 5 steps): 14 s on 4 vCPUs (AMD EPYC).", "r²SCAN+U single point (10 atoms, 4×4×4 k-mesh, light settings): 3 s on 4 vCPUs (AMD EPYC).", "r²SCAN+U single point with band energies, 2 runs (20 atoms, 216 k-points, spin-polarised): 11 s (bands at 3 k-points) and 20 s (bands at 43 k-points) on 16 vCPUs (AMD EPYC).", "r²SCAN+U single point with band energies (20 atoms, 36 k-points, bands at 9 k-points, spin-polarised): 20 s on 4 vCPUs (AMD EPYC).", "r²SCAN+U+SOC single point with band energies (20 atoms, 36 k-points, bands at 9 k-points): 51 s on 16 vCPUs (AMD EPYC).", "Together these used 33 vCPU-minutes."]}}